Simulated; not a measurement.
{"formula": "Sc3Mn2Co7", "space_group": "R-3m", "property": "Bader charges", "method": {"name": "r²SCAN, with Bader's analysis of the density", "program": "our DFT code", "known_error": "In our tests on over 100 crystals, our DFT code's and VASP's mean charges of an element differed by 0.01 e in the median, and by about 0.3 e at most, in perchlorates, where our DFT code's match a calculation with all the electrons."}, "notes": ["A Bader charge is not an oxidation state: in a salt it's usually smaller, and in an alloy it also counts how the atoms share the space.", "Our own script averages the atoms' charges, and gives any maximum of the density on a bond between two like atoms of a non-metal or metalloid to those atoms.", "Electrons between the atoms, as in an electride, count as an atom's unless the density has a maximum there.", "The remaining notes are on the crystal's structure and ground state.", "r²SCAN puts the magnetic metals Cr, Fe and Co too low in energy beside many of their compounds, so one that has been made can seem unstable, most of all where that element is among its competing phases.", "r²SCAN can give a metal moments that are too large, or that the real one lacks, and can choose the wrong order."], "values": {"mean_charges_e": {"Sc": 1.52, "Mn": 0.05, "Co": -0.67}, "mean_basin_volumes_Å3": {"Sc": 10.9, "Mn": 13.5, "Co": 15.1}}, "structure": {"cell": {"a": 4.946, "c": 23.476}, "sites": [["Sc", "3a", 0, 0, 0], ["Sc", "6c", 0, 0, 0.1415], ["Mn", "6c", 0, 0, 0.3339], ["Co", "3b", 0, 0, 0.5], ["Co", "18h", 0.1646, 0.8354, 0.2472]], "relaxed_in": "r²SCAN", "starting_structure": "a calculated one from the Alexandria database"}, "ground_state": {"method": "r²SCAN", "program": "our DFT code", "energy_above_hull_meV_per_atom": 47, "magnetic_order": "ferromagnetic"}, "run_times": {"this_property": ["Our DFT code, r²SCAN single point with Bader charges (12 atoms, 500 k-points, spin-polarised): 67 s on 16 vCPUs (Intel Xeon)."]}}